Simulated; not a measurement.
{"formula": "MoS2", "space_group": "P6_3/mmc", "property": "point defect", "of": {"defect": "Sb on Mo's site"}, "method": {"name": "r²SCAN+rVV10 supercell at one k-point, searched from several starting structures in PBEsol, corrected for its size, and set against HSE06's band edges, with the energies of the states that are stable or nearly so from a larger supercell of 114 atoms", "program": "VASP 6.6.1, with our DFT code for the band edges and the permittivity, and pydefect 0.10.1 for the correction", "known_error": "This sort of defect wasn't checked systematically, but donors' levels deeper than 0.1 eV were 0.4 eV from measured ones on average, and anion vacancies' 0.6 eV; formation energies were 0.5 eV off for Schottky and Frenkel pairs, nearly all in halides, and a like calculation of neutral oxygen vacancies was 0.8 eV off; those tests had no larger supercell."}, "notes": ["Charges from +1 to −3 were calculated, in a supercell of 54 atoms whose images lie 9.5 Å apart. There, at one mean-value k-point, away from Γ, VASP relaxed 19 defect structures with PBEsol, and then, with r²SCAN+rVV10, the best at each charge that the defect held. A relaxation stops, often at its first step in the second functional, once it is predicted to gain under 4 meV more in the first or 8 meV in the second, and that gain is counted. One that runs out of steps may have up to 50 meV left. The size correction (after Kumagai and Oba) uses a static permittivity of 5.8 to 14.8 by axis.", "Only the nearest neighbours are listed, so longer bonds may be left out."], "caution": "Some of these results are doubtful; see the notes after them.", "values": {"host_band_gap_eV": 1.47, "stable_charges": [0, -1], "further_charges_may_be_stable": true, "transition_levels": [{"charges": "0/-1", "above_valence_band_eV": 0.33, "below_conduction_band_eV": 1.14}], "formation_energy_with_fermi_level_at_valence_band_top_eV": {"0": 3.58, "-1": 3.91, "-2": 5.4}, "formation_energy_with_fermi_level_in_mid_gap_eV": 3.17, "growth_for_these_energies": {"favours_the_defect": "most", "chemical_potentials_from_elements_at_0_K_eV": {"Sb": -0.8, "Mo": -2.97}, "in_equilibrium_with": ["elemental S", "solid Sb₂S₃ from the Materials Project"]}, "unpaired_electrons": {"0": 1, "-1": 0}}, "structure": {"cell": {"a": 3.173, "c": 12.435}, "sites": [["Mo", "2c", "1/3", "2/3", 0.25], ["S", "4f", "1/3", "2/3", 0.6249]], "relaxed_in": "r²SCAN+rVV10", "starting_structure": "a measured one from the Crystallography Open Database"}, "ground_state": {"method": "r²SCAN+rVV10", "program": "our DFT code", "energy_above_hull_meV_per_atom": 0, "magnetic_order": "none"}, "notes_on_the_results": {"notes": ["Aligned by the mean electrostatic potential, HSE06's valence-band top lies 0.28 eV below r²SCAN+rVV10's, and its conduction-band bottom 0.18 eV above r²SCAN+rVV10's, whose gap is 1.02 eV with the supercell's settings. Unless it is said below, a deep level stays put while those edges move, so its depth changes by that edge's shift.", "With r²SCAN+rVV10, VASP also relaxed the states that are stable or nearly so in a larger supercell, of 114 atoms whose images lie 13.8 Å apart, and corrected them likewise. That changed their energies by −0.07 eV at 0, −0.30 eV at −1 and −0.31 eV at −2. The results include those changes, while the structures, the relaxation that follows a capture and the energy of any state that wasn't run there are the first cell's. Counting from the valence-band top, the first cell alone gave (0/−1) at 0.56 eV. A still larger cell might move (0/−1) and the formation energy by up to as much again, either way.", "Not every state passed its checks in the larger supercell: at a charge of +1, a carrier that was held in the first cell didn't stay localised there. So that cell gives no settled energy at a charge of +1. Any figure for that charge is only rough, and takes its change from the nearest states that passed, as −0.07 eV at +1.", "It isn't known whether the defect can turn positive.", "At a charge of 0, with one unpaired electron and 82% of the atoms' spin on four Mo, it has 6 S at 2.49 to 2.55 Å, where Mo had 6 S at 2.40 Å. At a charge of −1, it has 6 S at 2.50 Å, where Mo had 6 S at 2.40 Å.", "No figures are given for its capture of an electron at a charge of 0, since the larger supercell changed the energies of the two charges very unequally, but the atoms' relaxation between them was calculated only in the smaller one.", "This method gives each carrier all of its band edge's move from r²SCAN to HSE06, or none of it, though a carrier may really take a part. Carriers that several atoms near the defect share, or that spread widely only in the larger supercell, are given none, which may leave the calculated state too low at a charge of +1 and 0. Carriers in a wide orbital are given all of it, which raises the calculated state by 0.4 eV at a charge of −3, and may be too much. So the energy at a charge of +1 or −3 turns on that, and isn't settled.", "These numbers aren't settled, and are only for information. With the Fermi level at the valence-band top, the formation energy came out at 3.69 eV at a charge of +1 and 7.67 eV at −3.", "The remaining notes are on the crystal's structure and ground state.", "At its size, the gap in r²SCAN+rVV10 is typically 20 to 40% too narrow, by our tests, and can be under half the real one."]}, "run_times": {"this_property": ["Our DFT code, r²SCAN single point, 2 runs (6 atoms): 4 s (98 k-points) and 9 s (432 k-points) on 4 vCPUs (Intel Xeon).", "Our DFT code, r²SCAN single point with band energies, 4 runs (6 atoms): from 7 s (98 k-points, bands at 8 k-points) to 11 s (98 k-points, bands at 79 k-points) on 4 vCPUs (Intel Xeon), summing to 34 s.", "Our DFT code, HSE06 single point with band energies (6 atoms, 243 k-points, bands at 4 k-points): 47 s on 16 vCPUs (Intel Xeon).", "Our DFT code, r²SCAN DFPT Γ-point phonons, permittivity and Born charges with their ground state (6 atoms, 243 k-points, further k-points of its own for the field's response): 12 s on 16 vCPUs (Intel Xeon).", "pydefect, finite-size charge corrections, 26 runs: 2 to 3 s each on 4 vCPUs (AMD EPYC), summing to 62 s.", "Its runs, timed or not, include those on the perfect crystal, and any on an element, but not those behind its hull of competing phases."]}}